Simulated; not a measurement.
{"formula": "SrIn2Se4", "space_group": "Cccm", "property": "phonon spectrum", "method": {"name": "harmonic phonons by finite displacements in r²SCAN+rVV10", "program": "The DFT code for the forces and phonopy 4.13 for the interpolation, with our own scripts for the force constants and sums", "known_error": "In our tests of r²SCAN on insulators without moments, the highest optical frequency at Γ, without any longitudinal shift, was typically 1.3% from the measured one (91 crystals) and the entropy at 298 K 1.2% (62), with nine in ten within about 6 and 4%, but one soft polar mode was 30% too low."}, "notes": ["The force constants are from frozen waves at 6 distinct wavevectors, on a superlattice that is at least 12 Å across.", "The LO–TO splitting is from Born charges and ε∞ found by perturbation theory with r²SCAN.", "The sums over the modes are given whether or not the crystal survives to each temperature, and leave out anharmonicity and thermal expansion.", "An instability between the calculated wavevectors could be missed, as could a weak one to a uniform strain.", "The Debye temperature is that of a Debye spectrum with the same mean frequency, and can lie far from the usual one, which rests on the sound waves.", "The dispersion's lines are in the reciprocal axes of the conventional cell, and run from Γ up to the wave that doubles the primitive cell. A point with * is interpolated, which is least sure for the lowest branches, and can make a real mode imaginary. At ζ = 0 the longitudinal modes have their shift for that direction.", "Wavevectors q are in the reciprocal axes of the conventional cell. After ≡ comes the shortest equivalent one.", "The remaining notes are on the crystal's structure and ground state.", "The gap in r²SCAN+rVV10 is typically 20 to 30% too narrow, by our tests."], "caution": "The crystal's structure or ground state is in some doubt; see the notes after the results.", "structure": {"cell": {"a": 6.765, "b": 10.898, "c": 11.023}, "sites": [["Sr", "4a", 0, 0, 0.25], ["In", "8l", 0.003, 0.2725, 0], ["Se", "8k", 0.25, 0.25, 0.1805], ["Se", "8l", 0.2209, 0.9293, 0]], "relaxed_in": "r²SCAN+rVV10", "starting_structure": "a calculated one from the Alexandria database"}, "values": {"has_imaginary_modes": false, "highest_frequency_cm-1": 251, "optical_frequencies_at_gamma_cm-1": [42, 45, 48, 50, 53, 60, 64, 67, 70, 72, 84, 85, 97, 102, 110, 115, 115, 117, 121, 122, 125, 129, 138, 157, 160, 165, 168, 169, 172, 173, 180, 194, 199, 206, 217, 218, 228, 249, 251], "frequencies_at_zone_boundary_cm-1": {"q = (0, 0, 1/2)": [25, 25, 26, 26, 45, 45, 52, 52, 64, 64, 66, 66, 78, 78, 92, 92, 102, 102, 110, 110, 120, 120, 126, 126, 147, 147, 159, 159, 167, 167, 169, 169, 178, 178, 196, 196, 217, 217, 229, 229, 250, 250], "q = (1/2, 1/2, 0)": [35, 40, 41, 54, 54, 55, 56, 61, 62, 76, 76, 80, 84, 88, 90, 92, 94, 96, 101, 112, 114, 115, 118, 120, 121, 137, 164, 168, 168, 175, 177, 177, 180, 183, 199, 201, 216, 216, 228, 237, 239, 249], "q = (1/2, 1/2, 1/2)": [38, 42, 48, 48, 54, 54, 56, 60, 70, 72, 80, 80, 83, 86, 88, 92, 94, 97, 106, 106, 112, 113, 117, 119, 130, 136, 164, 168, 168, 175, 176, 178, 180, 181, 198, 200, 216, 216, 229, 238, 238, 247], "q = (1, 0, 0) ≡ (0, 1, 0)": [41, 46, 51, 52, 54, 55, 58, 58, 59, 60, 66, 67, 77, 83, 98, 102, 107, 110, 110, 115, 117, 120, 121, 125, 130, 137, 165, 166, 169, 169, 173, 180, 180, 181, 192, 194, 206, 228, 234, 236, 246, 249], "q = (1, 0, 1/2) ≡ (0, 1, 1/2)": [45, 45, 52, 52, 54, 54, 56, 56, 58, 58, 72, 72, 81, 81, 102, 102, 105, 105, 106, 106, 117, 117, 128, 128, 132, 132, 167, 167, 167, 167, 176, 176, 181, 181, 193, 193, 219, 219, 235, 235, 248, 248]}, "dispersion_cm-1": {"(ζ, 0, 0)": {"ζ = 0": [0, 0, 0, 42, 45, 48, 50, 53, 60, 64, 67, 72, 72, 84, 85, 97, 102, 110, 115, 117, 117, 121, 122, 125, 129, 138, 157, 160, 168, 169, 172, 173, 180, 185, 194, 199, 206, 218, 228, 242, 249, 251], "ζ = 1/2*": [36, 37, 45, 47, 49, 53, 56, 64, 71, 74, 77, 80, 83, 83, 87, 92, 96, 98, 103, 110, 113, 117, 117, 120, 121, 137, 165, 167, 173, 175, 177, 177, 179, 180, 198, 201, 215, 216, 232, 232, 242, 248], "ζ = 1": [41, 46, 51, 52, 54, 55, 58, 58, 59, 60, 66, 67, 77, 83, 98, 102, 107, 110, 110, 115, 117, 120, 121, 125, 130, 137, 165, 166, 169, 169, 173, 180, 180, 181, 192, 194, 206, 228, 234, 236, 246, 249]}, "(0, ζ, 0)": {"ζ = 0": [0, 0, 0, 42, 45, 48, 50, 53, 60, 64, 67, 70, 72, 84, 85, 97, 102, 110, 115, 115, 121, 122, 125, 129, 138, 139, 157, 161, 165, 168, 169, 173, 180, 181, 194, 199, 206, 217, 228, 235, 249, 251], "ζ = 1/2*": [26, 28, 43, 50, 50, 51, 52, 58, 59, 59, 64, 74, 76, 82, 92, 99, 101, 104, 110, 115, 120, 124, 125, 130, 131, 138, 161, 163, 168, 169, 173, 175, 180, 181, 194, 196, 206, 226, 228, 235, 248, 250], "ζ = 1": [41, 46, 51, 52, 54, 55, 58, 58, 59, 60, 66, 67, 77, 83, 98, 102, 107, 110, 110, 115, 117, 120, 121, 125, 130, 137, 165, 166, 169, 169, 173, 180, 180, 181, 192, 194, 206, 228, 234, 236, 246, 249]}, "(0, 0, ζ)": {"ζ = 0": [0, 0, 0, 42, 45, 48, 50, 53, 60, 64, 67, 70, 72, 84, 85, 97, 102, 110, 115, 115, 117, 121, 122, 125, 129, 157, 159, 160, 165, 168, 169, 172, 173, 180, 194, 199, 217, 218, 228, 230, 249, 251], "ζ = 1/4*": [13, 13, 25, 36, 37, 51, 52, 57, 57, 64, 67, 68, 74, 83, 86, 99, 103, 103, 109, 113, 118, 122, 125, 126, 135, 155, 157, 160, 165, 168, 169, 169, 175, 180, 195, 198, 217, 218, 229, 230, 250, 251], "ζ = 1/2": [25, 25, 26, 26, 45, 45, 52, 52, 64, 64, 66, 66, 78, 78, 92, 92, 102, 102, 110, 110, 120, 120, 126, 126, 147, 147, 159, 159, 167, 167, 169, 169, 178, 178, 196, 196, 217, 217, 229, 229, 250, 250]}}, "density_of_states": {"bin_width_cm-1": 20, "percent_of_modes": [0, 4, 15, 11, 10, 15, 8, 1, 16, 7, 4, 6, 5]}, "mean_frequency_cm-1": 127, "mean_frequency_by_element_cm-1": {"Sr": 96, "In": 125, "Se": 136}, "debye_temperature_of_the_mean_frequency_K": 244, "widest_gap_cm-1": 0, "zero_point_energy_meV_per_atom": 23.6, "vibrational_free_energy_meV_per_atom": {"50 K": 22, "100 K": 16, "200 K": -10, "298 K": -47, "600 K": -206, "1000 K": -477}, "vibrational_entropy_J_per_K_mol_atoms": {"50 K": 6.9, "100 K": 17.2, "200 K": 31.9, "298 K": 41.3, "600 K": 58.4, "1000 K": 71.0}, "isochoric_heat_capacity_J_per_K_mol_atoms": {"50 K": 10.9, "100 K": 18.6, "200 K": 23.0, "298 K": 24.0, "600 K": 24.7, "1000 K": 24.9}, "isochoric_specific_heat_at_298_K_J_per_g_K": 0.265, "mean_on_site_force_constant_N_per_m": {"Sr": 53, "In": 143, "Se": 103}, "rms_displacement_along_one_axis_at_298_K_Å": {"Sr": 0.125, "In": 0.119, "Se": 0.116}, "rms_displacement_along_one_axis_at_0_K_Å": {"Sr": 0.048, "In": 0.042, "Se": 0.046}, "rms_displacement_by_axis_at_298_K_Å": {"Sr": {"a": 0.14, "b": 0.121, "c": 0.112}, "In": {"a": 0.092, "b": 0.13, "c": 0.13}, "Se": {"a": 0.113, "b": 0.121, "c": 0.113}}}, "ground_state": {"method": "r²SCAN+rVV10", "program": "dft", "energy_above_hull_meV_per_atom": 9, "magnetic_order": "none"}, "notes_on_the_results": {"notes": ["The optical frequencies at Γ are without the shift of the longitudinal modes, which takes none above the highest.", "The zone's boundary is listed only where a wave doubles the cell. The softest mode there has 51% of its kinetic energy on Se, 38% on In and 11% on Sr, and moves the atoms mostly along b.", "The spectrum has no gap wider than 6 cm⁻¹.", "The remaining notes are on the crystal's structure and ground state.", "The crystal lies 9 meV per atom above another structure of this formula, one from the Materials Project in space group Fddd."]}, "run_times": {"this_property": ["r²SCAN+rVV10 single point (14 atoms, 64 k-points): 24 s on 4 vCPUs (AMD EPYC).", "r²SCAN+rVV10 single point, 58 runs: from 11 s (14 atoms, 64 k-points) to 51 s (28 atoms, 32 k-points) on 16 vCPUs (AMD EPYC), summing to 28 min.", "r²SCAN DFPT permittivity and Born charges with their ground state (14 atoms, 48 k-points, further k-points of its own for the field's response): 27 s on 16 vCPUs (AMD EPYC).", "phonopy, phonon spectrum and thermal properties from given force constants (14 atoms): 3 s on 4 vCPUs (AMD EPYC).", "phonopy, phonon density of states from given force constants (14 atoms): 2 s on 4 vCPUs (AMD EPYC).", "phonopy, phonon dispersion from given force constants (14 atoms): 2 s on 4 vCPUs (AMD EPYC).", "Together these used 7.5 vCPU-hours."]}}